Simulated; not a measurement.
{"formula": "SrPrIO6", "space_group": "P-31c", "property": "relaxed structure and formation energy", "method": {"name": "r²SCAN", "program": "our DFT code", "known_error": "On compounds of trivalent lanthanides with 4f in the core in our tests, it missed measured volumes by 1.5% and five formation enthalpies by 0.1 eV per atom on average. Its competing phases and elements may have used any of our builds. Put on one zero, their energies agreed within 0.13 meV per atom in nine of ten, but about one magnetic run in fifty ended in another state."}, "notes": ["A learned potential took the relaxation's first steps, and DFT finished it. No distortion of lower symmetry was looked for, except any that an order of spins or orbitals brings, so the crystal may be unstable against one.", "The values with spin–orbit coupling rest on a further run, with no atom moved. All the others leave it out.", "The hull is built from a list of measured and predicted phases of these elements, in the same method. Most of those were relaxed by a learned potential and then loosely by DFT, which in a few left the potential's cell as it was.", "Our list of phases has no other structure of this formula, so none was compared.", "Pr is calculated as trivalent, with its 4f electrons held in the core, so their moment and levels are left out. Its PAW file is pslibrary's, regenerated with an added f projector that was set by agreement with VASP.", "Holding 4f in the core leaves false steps in formation energy from one lanthanide to the next. In our tests against measurement, and relative to La₂O₃, the sesquioxides in plain r²SCAN are bound too weakly by 0.4 eV for each Pr, 0.25 for Nd and 0.1 for Sm, and too strongly by up to 0.1 for Tb to Er and 0.2 for Tm. Gd's and Lu's, with 4f in the valence, are 0.15 and 0.2 too weak on that scale. The steps are smaller in alloys. The energy above the hull mostly cancels these steps. A frozen 4f shell overstates the lanthanides' contraction. In our r²SCAN tests against measured cells, insulators' volumes were typically 2% too large with Pr or Nd and 1 to 2% too small with Dy to Tm, against 0.5% too large with Y, La or Lu. Pr's filled 4f level can really lie above the anions' bands, and narrow the gap greatly. Pr₂O₃'s measured optical gap is 3.9 eV (quoted by Boust et al., arXiv:2110.00400), while in our test HSE06 gave 5.3 with Pr's 4f shell frozen.", "The gap in r²SCAN is usually too narrow, unless a real 4f level lies inside it.", "Its values with spin–orbit coupling are our DFT code's without it, plus the changes that VASP finds in r²SCAN, since our DFT code can't add it with our PAW files that hold 4f electrons in the core."], "structure": {"cell": {"a": 5.844, "c": 9.6}, "sites": [["Sr", "2b", 0, 0, 0], ["Pr", "2c", "1/3", "2/3", 0.25], ["I", "2d", "2/3", "1/3", 0.25], ["O", "12i", 0.0656, 0.4018, 0.639]], "relaxed_in": "r²SCAN", "before_relaxation": {"source": "a calculated one from the Alexandria database", "space_group": "P-31c", "cell": {"a": 5.865, "c": 9.875}, "sites": [["Sr", "2b", 0, 0, 0], ["Pr", "2c", "1/3", "2/3", 0.25], ["I", "2d", "2/3", "1/3", 0.25], ["O", "12i", 0.0624, 0.4001, 0.6406]]}}, "values": {"formation_energy_eV_per_atom": -1.977, "energy_above_hull_meV_per_atom": 76, "band_gap_eV": 3.33, "gap_is_direct": true, "least_direct_gap_eV": 3.33, "density_g_per_cm3": 5.28, "volume_Å3_per_atom": 15.77, "magnetic_order_without_4f_moments": "none", "formation_energy_with_spin_orbit_eV_per_atom": -1.968, "band_gap_with_spin_orbit_eV": 3.32, "least_direct_gap_with_spin_orbit_eV": 3.32, "dimensions_of_bonding": 3, "is_polar": false, "nearest_neighbours_Å": {"I–O": 1.89, "Pr–O": 2.41, "Sr–O": 2.56}, "neighbours": {"Sr": "6 O at 2.56 Å [SrO₆ octahedron, angles 85 to 95°]", "Pr": "6 O at 2.41 Å", "I": "6 O at 1.89 Å [IO₆ octahedron]", "O": "1 I at 1.89 Å, 1 Pr at 2.41 Å and 1 Sr at 2.56 Å"}, "lowest_mixture_of_other_formulas": [{"formula": "Pr3IO8", "space_group": "P2_1/c", "share_of_atoms": 0.444, "formation_energy_eV_per_atom": -2.546, "structure_is_by_analogy": true}, {"formula": "Sr5I2O12", "space_group": "Pnma", "share_of_atoms": 0.352, "formation_energy_eV_per_atom": -2.079, "structure_is_by_analogy": true}, {"formula": "Sr(IO3)2", "space_group": "P-1", "share_of_atoms": 0.167, "formation_energy_eV_per_atom": -1.135}, {"formula": "O2", "space_group": "C2/m", "share_of_atoms": 0.037, "formation_energy_eV_per_atom": -0.028, "structure_is_from": "the Materials Project"}], "energy_above_that_mixture_meV_per_atom": 76}, "notes_on_the_results": {"notes": ["Through its 6 O, Sr shares corners with 6 Pr and 6 I. Through its 6 O, Pr shares edges with 3 I, and corners with 6 Sr. Through its 6 O, I shares edges with 3 Pr, and corners with 6 Sr.", "The formation energy is relative to fcc Sr (ferromagnetic in r²SCAN, unlike the real metal; the moments lower that metal by about 8 meV per Sr atom), double hcp Pr, solid I₂ and O₂ molecules.", "The relaxed crystal is itself among the listed phases, one from Alexandria.", "No moments survive from a start with parallel spins.", "The band gap is direct, at Γ.", "In VASP's r²SCAN, the gap with spin–orbit coupling is 3.29 eV, against 3.29 eV without it."]}, "run_times": {"relaxation_and_ground_state": ["The learned potential PET-OMat, first guess at the structure, which DFT may not use (18 atoms): 9 s on 4 vCPUs (Intel Xeon).", "Our DFT code, r²SCAN single point, 2 runs (18 atoms): 10 s (48 k-points, spin-polarised) and 10 s (196 k-points) on 4 vCPUs (Intel Xeon 6975P-C).", "Our DFT code, r²SCAN relaxation (18 atoms, 48 k-points, 6 steps): 8 s on 4 vCPUs (AMD EPYC 9R45).", "Our DFT code, r²SCAN single point with band energies, 2 runs (18 atoms, 48 k-points): 7 s (bands at 3 k-points) and 13 s (bands at 50 k-points) on 4 vCPUs."]}}